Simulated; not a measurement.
{"formula": "Ca3IrN3", "space_group": "P6_3/m", "property": "electric field gradients and quadrupole couplings", "method": {"name": "r²SCAN", "program": "dft", "known_error": "These runs use's own PAW data, which differ from the ground state's."}, "notes": ["The gradients are for atoms at rest. Vzz is the tensor's principal value of largest size. A coupling is the size of eQVzz/h, for the isotope's tabulated quadrupole moment Q (Stone, IAEA, INDC(NDS)-0833, 2021).", "Spin–orbit coupling is left out, which can move the gradients at and beside Ir. In our tests it moved some heavy elements' by next to nothing, and Bi's in Bi₂Se₃ by over half."], "caution": "Some of these results are doubtful; see the notes after them.", "values": {"sites": {"Ca": {"Vzz_1e21_V_per_m2": 5.57, "asymmetry": 0.62, "isotope": "43Ca", "quadrupole_coupling_size_MHz": 5.5, "highest_NQR_line_MHz": 1.13}, "Ir": {"Vzz_1e21_V_per_m2": -7.67, "asymmetry": 0.0, "Vzz_axis": "along c", "isotope": "191Ir", "quadrupole_coupling_size_MHz": 151, "highest_NQR_line_MHz": 75.7}, "N": {"Vzz_1e21_V_per_m2": -4.79, "asymmetry": 0.16, "isotope": "14N", "quadrupole_coupling_size_MHz": 2.37, "highest_NQR_line_MHz": 1.87}}}, "structure": {"cell": {"a": 7.312, "c": 4.932}, "sites": [["Ca", "6h", 0.362, 0.0991, 0.25], ["Ir", "2c", "1/3", "2/3", 0.25], ["N", "6h", 0.101, 0.7154, 0.25]], "relaxed_in": "r²SCAN", "starting_structure": "a guess, made by putting other elements into another crystal's structure, and relaxing or resizing it with learned potentials"}, "ground_state": {"method": "r²SCAN", "program": "dft", "energy_above_hull_meV_per_atom": 48, "magnetic_order": "none"}, "notes_on_the_results": {"notes": ["By Löwdin's projections in the DFT code, Ir's d orbitals hold 7.49 electrons, and dxy + dx²−y² − (dxz + dyz)/2 − dz² is −1.07, with z along the axis of Vzz. These counts move charge from anions to cations, so they compare only between sites with like neighbours, and to about 0.03 electron. A positive imbalance makes Vzz more positive, but uneven p orbitals, which aren't counted, often outweigh it.", "The gradient at Ir is less sure than the known error says.", "At Ca and N, a coarser mesh of k-points may change the gradient by up to a quarter, or by 0.04 × 10²¹ V/m² where it is small.", "The remaining notes are on the crystal's structure and ground state.", "The crystal lies 48 meV per atom above another structure of this formula, one from OQMD in space group Cmcm."]}, "run_times": {"this_property": ["r²SCAN single point with electric field gradients (14 atoms, 975 k-points): 77 s on 4 vCPUs (Intel Xeon).", "r²SCAN single point with electric field gradients on a coarser k-mesh as a check (14 atoms, 490 k-points): 25 s on 4 vCPUs (Intel Xeon).", "r²SCAN single point (14 atoms, 490 k-points): 8 s on 16 vCPUs (AMD EPYC).", "Together these used 8.9 vCPU-minutes."]}}